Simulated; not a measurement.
{"series": "XPS lines: Interstitials at interface 1, in a stack of amorphous SiO₂ between Mo(110) electrodes with 1.8 more O per nm², by the element", "what_changes": "the element. The atom with the hole differs too, as each member says", "about": "These values are gathered from the members' own records, and the series may have further members that aren't given here. A pair of members is compared in the methods that have both. The methods disagree on it if two put it in opposite orders, each by more than any stated margin, and it's otherwise too close to tell if one is within that margin. Signs are counted likewise. A percentage is null where the mean size is within the margin. Agreement between methods doesn't show that they're right.", "quantities": [{"quantity": "the change that the defect makes in an atom's Mo 3d binding energy, in eV", "methods_and_checks": ["XPS binding energies by ΔSCF in VASP 6.6.1, with plane waves to 420 eV and PAW potentials, in the meta-GGA r²SCAN, the meta-GGA LAK and the GGA PBEsol, each self-consistent. A binding energy is the total energy with one core electron taken from one atom, less the ground state's, with the atoms held. The valence electrons relax about the hole. The hole is spherical and has no spin, and the other core electrons are frozen, so there are no multiplets, spin–orbit splittings, satellites or widths. The structures were relaxed beforehand in our DFT code's r²SCAN. The runs have the one k-point (¼, ¼, 0), 0.2 eV of Gaussian smearing and no spin. The electron goes to the Fermi level, so the cell stays neutral. The hole's periodic images are removed by this study's own model of a Gaussian charge between grounded plates, with the oxide's calculated optical permittivity. The metal's electrons screen the hole, partly on its own atom, whose gain is counted in the bands within about 1 eV of the Fermi level. Holes are made only in the metal and within about 5.5 Å of it, since in so small a cell a further one and its images can pull the oxide's conduction band down to the Fermi level. The defect has the lowest form that a search found near its site, from starts that were built by rule or proposed by learned potentials. It's named as it was built, and its bonds show what it became. Only a few of the added and near atoms have a hole. Most near ones were picked for a bond to an added atom or for the largest change of their potential in our DFT code, so they aren't typical. The Fermi level sets its charge. Its own images are removed by that model too, with the static permittivity and a charge that is fitted to the far atoms' levels. Each binding energy is calculated as a difference from the same line in a gas, and put on an absolute scale by the measured Mo 3d₅/₂ at 233.9 eV in Mo(C₅H₅)₂H₂ (as given in Wiebelhaus, Inorg. Chem.). A shift uses no measured value. Against measurements, this study's HSE06 values (r²SCAN's at metals) were off on average by 0.32 eV (28.4%) in 55 shifts of atoms at interfaces or defects (with the right sign in 50 of the 51 of 0.3 eV or more), 0.33 eV (12.1%) in 16 shifts between layers (with the right sign in 16 of the 16 of 0.3 eV or more) and 0.42 eV (42% of a typical shift of 1 eV) in 38 lines counted from another element's or from a metal's Fermi level. Our marks are 25% with nine right signs in ten for each of the first two groups, and 0.5 eV for the third. By those, the first misses. Without GeO₂'s values, whose miss led us to change Ge's PAW file, the first group was 0.29 eV (26.6%) off, and the first misses. 49 more measured values have no calculated one. A measured peak's assignment to a bonding is itself often inferred, and some were measured on another shell, as Ga's and Ge's 3d. As a test of the frozen core, HSE06's shifts between gas molecules were set against all-electron ΔSCF in PySCF: Mo 3d was, in one shift, 0.33 eV (7%) too large. Each value is one atom's, in one small model, and atoms of one bonding differ by a few tenths of an eV in a glass. The core is frozen but for the hole."], "members": [{"member": "interstitial B, 1.7 Å into the amorphous SiO₂ from the electrode's outer plane at interface 1: Mo71, bonded to the added B, with bonds to nine Mo, one B and one O", "note": "With the defect, 5 bonds beyond the defect's own atoms have formed or broken, so the changes include a rearrangement of the stack.", "r²SCAN": -0.3, "LAK": -0.3, "PBEsol": -0.28}, {"member": "interstitial C, 0.3 Å outside the electrode's outer plane at interface 1: Mo76, bonded to the added C, with bonds to six Mo, one C and one O", "r²SCAN": 0.28, "LAK": 0.3, "PBEsol": 0.25}, {"member": "interstitial F, 1.7 Å into the amorphous SiO₂ from the electrode's outer plane at interface 1: Mo76, bonded to the added F, with bonds to nine Mo and one F", "r²SCAN": 0.26, "LAK": 0.26, "PBEsol": 0.25}, {"member": "interstitial F, 1.7 Å into the amorphous SiO₂ from the electrode's outer plane at interface 1: Mo80, bonded to the added F, with bonds to eight Mo, one F and one O", "r²SCAN": 0.27, "LAK": 0.25, "PBEsol": 0.27}], "agreement": {"margin": 0.1, "all methods": {"on_each_member's_sign": {"agree": 4, "disagree": 0}, "on_each_pair's_order": {"agree": 3, "disagree": 0, "too_close_to_tell": 3}}, "LAK against r²SCAN": {"on_each_member's_sign": {"agree": 4, "disagree": 0}, "on_each_pair's_order": {"agree": 3, "disagree": 0, "too_close_to_tell": 3}, "mean_difference": 0.0, "mean_absolute_difference_as_percent_of_the_mean_size": 3.6, "mean_absolute_difference_in_changes_between_members_as_percent_of_their_mean_size": 6.9}, "PBEsol against r²SCAN": {"on_each_member's_sign": {"agree": 4, "disagree": 0}, "on_each_pair's_order": {"agree": 3, "disagree": 0, "too_close_to_tell": 3}, "mean_difference": -0.005, "mean_absolute_difference_as_percent_of_the_mean_size": 5.4, "mean_absolute_difference_in_changes_between_members_as_percent_of_their_mean_size": 9.1}}}, {"quantity": "the change that the defect makes in an atom's O 1s binding energy, in eV", "methods_and_checks": ["XPS binding energies by ΔSCF in VASP 6.6.1, with plane waves to 420 eV and PAW potentials, in the meta-GGA r²SCAN, the meta-GGA LAK and the GGA PBEsol, each self-consistent. A binding energy is the total energy with one core electron taken from one atom, less the ground state's, with the atoms held. The valence electrons relax about the hole. The hole is spherical and has no spin, and the other core electrons are frozen, so there are no multiplets, spin–orbit splittings, satellites or widths. The structures were relaxed beforehand in our DFT code's r²SCAN. The runs have the one k-point (¼, ¼, 0), 0.2 eV of Gaussian smearing and no spin. The electron goes to the Fermi level, so the cell stays neutral. The hole's periodic images are removed by this study's own model of a Gaussian charge between grounded plates, with the oxide's calculated optical permittivity. The metal's electrons screen the hole, partly on its own atom, whose gain is counted in the bands within about 1 eV of the Fermi level. Holes are made only in the metal and within about 5.5 Å of it, since in so small a cell a further one and its images can pull the oxide's conduction band down to the Fermi level. The defect has the lowest form that a search found near its site, from starts that were built by rule or proposed by learned potentials. It's named as it was built, and its bonds show what it became. Only a few of the added and near atoms have a hole. Most near ones were picked for a bond to an added atom or for the largest change of their potential in our DFT code, so they aren't typical. The Fermi level sets its charge. Its own images are removed by that model too, with the static permittivity and a charge that is fitted to the far atoms' levels. Each binding energy is calculated as a difference from the same line in a gas, and put on an absolute scale by the measured O 1s at 539.9 eV in H₂O (as given in Huang, J. Chem. Theory Comput., 20, 7990, 2024). A shift uses no measured value. Against measurements, this study's HSE06 values (r²SCAN's at metals) were off on average by 0.32 eV (28.4%) in 55 shifts of atoms at interfaces or defects (with the right sign in 50 of the 51 of 0.3 eV or more), 0.33 eV (12.1%) in 16 shifts between layers (with the right sign in 16 of the 16 of 0.3 eV or more) and 0.42 eV (42% of a typical shift of 1 eV) in 38 lines counted from another element's or from a metal's Fermi level. Our marks are 25% with nine right signs in ten for each of the first two groups, and 0.5 eV for the third. By those, the first misses. Without GeO₂'s values, whose miss led us to change Ge's PAW file, the first group was 0.29 eV (26.6%) off, and the first misses. 49 more measured values have no calculated one. A measured peak's assignment to a bonding is itself often inferred, and some were measured on another shell, as Ga's and Ge's 3d. Of the shifts in the first two groups, O's 12 were 0.50 eV (32.1%) off. As a test of the frozen core, HSE06's shifts between gas molecules were set against all-electron ΔSCF in PySCF: O 1s was, on average over 15 shifts, 0.02 eV (1%) off. Each value is one atom's, in one small model, and atoms of one bonding differ by a few tenths of an eV in a glass. The core is frozen but for the hole."], "members": [{"member": "interstitial B, 1.7 Å into the amorphous SiO₂ from the electrode's outer plane at interface 1: O182, bonded to the added B, with bonds to one B, one Mo and one Si", "note": "With the defect, 5 bonds beyond the defect's own atoms have formed or broken, so the changes include a rearrangement of the stack.", "r²SCAN": 2.02, "LAK": 2.03, "PBEsol": 1.92}, {"member": "interstitial C, 0.3 Å outside the electrode's outer plane at interface 1: O193, 3.7 Å from the defect's centre, with bonds to three Mo and one Si", "r²SCAN": 0.75, "LAK": 0.74, "PBEsol": 0.74}, {"member": "interstitial F, 1.7 Å into the amorphous SiO₂ from the electrode's outer plane at interface 1: O201, 3.4 Å from the defect's centre, with bonds to two Si", "r²SCAN": -0.04, "LAK": -0.05, "PBEsol": -0.03}], "agreement": {"margin": 0.1, "all methods": {"on_each_member's_sign": {"agree": 2, "disagree": 0, "too_close_to_tell": 1}, "on_each_pair's_order": {"agree": 3, "disagree": 0}}, "LAK against r²SCAN": {"on_each_member's_sign": {"agree": 2, "disagree": 0, "too_close_to_tell": 1}, "on_each_pair's_order": {"agree": 3, "disagree": 0}, "mean_difference": -0.00333, "mean_absolute_difference_as_percent_of_the_mean_size": 1.1, "mean_absolute_difference_in_changes_between_members_as_percent_of_their_mean_size": 1.0}, "PBEsol against r²SCAN": {"on_each_member's_sign": {"agree": 2, "disagree": 0, "too_close_to_tell": 1}, "on_each_pair's_order": {"agree": 3, "disagree": 0}, "mean_difference": -0.0333, "mean_absolute_difference_as_percent_of_the_mean_size": 4.3, "mean_absolute_difference_in_changes_between_members_as_percent_of_their_mean_size": 5.3}}}]}